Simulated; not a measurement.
{"formula": "AlN", "crystal": "AlN", "space_group": "P6_3mc", "property": "how much a point defect lowers the lattice thermal conductivity", "of": {"defect": "Ag on Al's site", "site": "2b (0.3333, 0.6667, 0.0017)", "charge": -2, "unpaired_electrons": 0, "guest's_distance_from_that_site_in_r²SCAN_Å": 0.14, "masses_amu": {"Ag": 107.9, "Al": 27.0}, "1e20_per_cm3_as_percent_of_the_atoms": 0.1}, "series": ["Defects on Al's site in AlN, at a charge of −2, as scatterers of heat", "Ag on Al's site in AlN, at each charge, as a scatterer of heat", "Ag on Al's site in different crystals, at a charge of −2, as a scatterer of heat"], "method": {"programs": "VASP 6.6.1 for the forces, phono3py 4.13 for three-phonon scattering and the Boltzmann equation, FourPhonon 1.3 for four-phonon scattering, and our own scripts for the sum over the three lowest branches, isotope scattering (by Tamura's formula), relaxations, force constants and T-matrix", "steps": ["The defect's spin and starting structure were taken from a separate search of ours in VASP, among several structures. By that search's energies in r²SCAN, set against HSE06's band edges, this is its stable charge for Fermi levels from 2.74 to 5.6 eV above the valence-band top, in a gap of 5.6 eV.", "It was relaxed in r²SCAN in supercells of 72 and 192 sites, and from r²SCAN's structure in HSE06 and in PBEsol in 72, each at that method's own lattice constants, in a uniform background charge. Since one k-point can distort a defect in the small supercell, r²SCAN relaxed it there with 3 symmetric ones, and the force that one alone then leaves was taken out of the other two methods' relaxations. Its distances and stretching constants are given for the large supercell in r²SCAN, and for the small one in the other two.", "In each of those, force constants were calculated for the guest and its first neighbours, and for any far-moved or spin-bearing atoms and their neighbours, by moves of ±0.02 Å, with symmetry used for equivalent atoms. In r²SCAN's small supercell that was done for the nearest 18 atoms, out to about the second neighbours, and every method takes the outer ones' part from there. HSE06 and PBEsol take the change from the small supercell to the large one from r²SCAN. Further out, to about 9 Å, the change in the force constants comes from the defect's strain and the pure crystal's third-order constants.", "Each phonon's rate of scattering is the T-matrix's, which holds to all orders for one defect in an endless crystal (after Mingo and others, 2010). It's averaged over the defect's orientations, multiplied by the concentration, and added to the phonon's other rates. A rate that is given for a frequency is a weighted mean over the phonons within about 12% of it, each scaled to it as the fourth power (or within about 20% and as the square, for the pure crystal's). So near a sharp resonance it can be far from the rate at that very frequency. Mass and bonds interfere, so their separate parts don't add up to the whole. A resonance here is a frequency at which one scattering channel's phase shift rises through an odd multiple of π/2, where that channel scatters as strongly as it can. It may be sharp or very broad, and is counted only if the shift goes on by at least 0.1π before it falls back. The shifts are found with the crystal's spectrum smoothed over about 0.2% of its highest frequency, so a resonance that needs a sharper feature of that spectrum, such as a flat band's edge, isn't counted. In 200 tests on coarser grids of frequencies and wavevectors, 96% gave the same result within 3%. In the others the lowest resonance moved by up to 60%, or was found on only one grid.", "The pure crystal was relaxed in each method, at 0 K and with no thermal expansion. HSE06's was relaxed in r²SCAN with the hybrid's change in the forces and stress added, as found in a supercell of 72 atoms.", "Its harmonic force constants come from moving each atom by ±0.02 Å, in r²SCAN in a supercell of 192 atoms. HSE06's and PBEsol's are those, plus the method's own difference from r²SCAN in 72 atoms. Each supercell has one k-point, away from Γ, and a cutoff of 420 eV. The dipoles' long-range part has VASP's Born charges in PBEsol, and the electronic permittivity in r²SCAN from our DFT code. It's multiplied by 1.01 in HSE06 and 0.92 in PBEsol, as fitted to their distant force constants.", "Its third- and fourth-order constants were fitted to the forces in small, randomly shaken supercells, in r²SCAN and in PBEsol. HSE06 has no fit of its own. It takes r²SCAN's, with the third order multiplied by 0.99, the ratio of the two methods' cubic forces in one shaken supercell.", "The conductivity is the lattice's alone, with three-phonon, four-phonon and natural isotope scattering, and is a mean over directions unless one is named. Relaxation times were summed over a mesh of 10,625 wavevectors, except in the three lowest branches, which our own script summed over 6,000 distinct ones that crowd towards Γ. There the three- and four-phonon rates are interpolated, with the three-phonon ones near Γ calculated on meshes two and four times as fine. For longer waves than were calculated, both are taken to fall as the square of the frequency. What the full solution of the Boltzmann equation adds to the relaxation times' result was taken from a mesh of 2,025 wavevectors, and the tunnelling between branches was added."], "known_error": "This method missed our pass mark against measurements at 300 K. For 11 impurities that give few free carriers, r²SCAN's added thermal resistivity is typically off by a factor of 1.6, either way, where the mark was 1.5. The worst three are off by 2.5 to 3, and the conductivity itself typically by 22%. Of 21 pairs of their samples that differ clearly, 15 are in the right order. A twelfth impurity gave no result. It's much worse for dopants that give free carriers. For five in Si, 3C-SiC and GaN, the measured added resistivity is typically four times r²SCAN's, and can be far more, probably because the carriers' own scattering is left out. So these values aren't those of a crystal with that many free carriers. The change in the force constants is cut off beyond the nearest atoms, in every method alike. Against r²SCAN's own forces for a frozen sound wave, on ten dopants, that put the bonds' part of the scattering off by about 10% in the middle of the acoustic band, and by a typical factor of 1.5 (2.7 at worst) at the lowest frequencies tested, either way. Against published calculations of 12 defects, r²SCAN's added resistivity is within 40% for nine. For three shallow dopants it's about two to four times smaller than theirs, which we haven't explained."}, "results": {"r²SCAN": {"mean_conductivity_at_300_K_without_free_carriers_W_per_m_K": {"pure": 339, "1e17 per cm³": 336, "1e18 per cm³": 319, "1e19 per cm³": 255, "1e20 per cm³": 115, "1e21 per cm³": 31.1}, "defects_per_cm3_that_lower_it_by": {"a tenth": 2.2e+18, "half": 4.2e+19}, "with_1e20_defects_per_cm3": {"fall_at_300_K_percent": 66, "added_thermal_resistivity_at_300_K_m_K_per_kW": 5.7, "conductivity_at_300_K_with_part_of_the_scattering_W_per_m_K": {"the change of mass alone": 143, "the change of the bonds alone": 154}, "other_conductivities_W_per_m_K": {"across c, at 300 K": {"pure": 347, "with_defects": 115}, "along c, at 300 K": {"pure": 324, "with_defects": 114}, "at 200 K": {"pure": 724, "with_defects": 146}, "at 400 K": {"pure": 219, "with_defects": 95.4}, "at 600 K": {"pure": 129, "with_defects": 71.4}, "with boundaries that limit free paths to 20 nm, at 300 K": {"pure": 36.8, "with_defects": 27.1}, "with boundaries that limit free paths to 100 nm, at 300 K": {"pure": 103, "with_defects": 54.6}, "with boundaries that limit free paths to 1000 nm, at 300 K": {"pure": 227, "with_defects": 82.3}}, "below_which_half_of_the_heat_is_carried_by_relaxation_times_at_300_K": {"frequency_THz": {"pure": 5.4}, "free_path_nm": {"pure": 280}}, "mean_scattering_rates_of_phonons_at_300_K_per_ns": {"2 THz": {"by_the_defects": 11, "by_their_mass_alone": 1.4, "by_their_bonds_alone": 0.53, "in_the_pure_crystal": 3.2}, "3 THz": {"by_the_defects": 290, "by_their_mass_alone": 11, "by_their_bonds_alone": 3.7, "in_the_pure_crystal": 7.0}, "4 THz": {"by_the_defects": 42, "by_their_mass_alone": 90, "by_their_bonds_alone": 51, "in_the_pure_crystal": 13}, "6 THz": {"by_the_defects": 73, "by_their_mass_alone": 170, "by_their_bonds_alone": 100, "in_the_pure_crystal": 32}, "8 THz": {"by_the_defects": 140, "by_their_mass_alone": 59, "by_their_bonds_alone": 140, "in_the_pure_crystal": 63}, "12 THz": {"by_the_defects": 150, "by_their_mass_alone": 67, "by_their_bonds_alone": 140, "in_the_pure_crystal": 150}}}, "lowest_resonance": {"frequency_THz": 2.5}, "the_guest's_neighbours": [{"to": "3 N", "distance_Å": 2.23, "stretching_constant_eV_per_Å2": 5.2}, {"to": "1 N", "distance_Å": 2.24, "stretching_constant_eV_per_Å2": 4.5}], "Al's_neighbours_in_the_pure_crystal": [{"to": "3 N", "distance_Å": 1.89, "stretching_constant_eV_per_Å2": 9.0}, {"to": "1 N", "distance_Å": 1.9, "stretching_constant_eV_per_Å2": 8.2}], "principal_stiffnesses_against_moving_that_atom_alone_eV_per_Å2": {"Ag": [6.8, 6.8, 8.8], "Al in the pure crystal": [20.8, 23.0, 23.0]}}, "HSE06": {"mean_conductivity_at_300_K_without_free_carriers_W_per_m_K": {"pure": 334, "1e17 per cm³": 331, "1e18 per cm³": 315, "1e19 per cm³": 252, "1e20 per cm³": 115, "1e21 per cm³": 31.2}, "defects_per_cm3_that_lower_it_by": {"a tenth": 2.2e+18, "half": 4.3e+19}, "with_1e20_defects_per_cm3": {"fall_at_300_K_percent": 66, "added_thermal_resistivity_at_300_K_m_K_per_kW": 5.7, "conductivity_at_300_K_with_part_of_the_scattering_W_per_m_K": {"the change of mass alone": 142, "the change of the bonds alone": 155}, "other_conductivities_W_per_m_K": {"across c, at 300 K": {"pure": 342, "with_defects": 115}, "along c, at 300 K": {"pure": 320, "with_defects": 115}, "at 200 K": {"pure": 712, "with_defects": 146}, "at 400 K": {"pure": 216, "with_defects": 95.2}, "at 600 K": {"pure": 127, "with_defects": 71.1}, "with boundaries that limit free paths to 20 nm, at 300 K": {"pure": 36.8, "with_defects": 27.2}, "with boundaries that limit free paths to 100 nm, at 300 K": {"pure": 102, "with_defects": 54.5}, "with boundaries that limit free paths to 1000 nm, at 300 K": {"pure": 224, "with_defects": 81.9}}, "below_which_half_of_the_heat_is_carried_by_relaxation_times_at_300_K": {"frequency_THz": {"pure": 5.3}, "free_path_nm": {"pure": 280}}, "mean_scattering_rates_of_phonons_at_300_K_per_ns": {"2 THz": {"by_the_defects": 9.4, "by_their_mass_alone": 1.4, "by_their_bonds_alone": 0.52, "in_the_pure_crystal": 3.3}, "3 THz": {"by_the_defects": 330, "by_their_mass_alone": 12, "by_their_bonds_alone": 3.4, "in_the_pure_crystal": 7.1}, "4 THz": {"by_the_defects": 47, "by_their_mass_alone": 94, "by_their_bonds_alone": 34, "in_the_pure_crystal": 14}, "6 THz": {"by_the_defects": 71, "by_their_mass_alone": 160, "by_their_bonds_alone": 110, "in_the_pure_crystal": 32}, "8 THz": {"by_the_defects": 140, "by_their_mass_alone": 60, "by_their_bonds_alone": 140, "in_the_pure_crystal": 65}, "12 THz": {"by_the_defects": 150, "by_their_mass_alone": 67, "by_their_bonds_alone": 140, "in_the_pure_crystal": 150}}}, "lowest_resonance": {"frequency_THz": 2.6}, "the_guest's_neighbours": [{"to": "3 N", "stretching_constant_eV_per_Å2": 5.7}, {"to": "1 N"}], "Al's_neighbours_in_the_pure_crystal": [{"to": "3 N", "distance_Å": 1.89, "stretching_constant_eV_per_Å2": 8.8}, {"to": "1 N", "distance_Å": 1.9, "stretching_constant_eV_per_Å2": 7.9}], "principal_stiffnesses_against_moving_that_atom_alone_eV_per_Å2": {"Ag": [7.1, 7.1, 8.6], "Al in the pure crystal": [20.6, 22.8, 22.8]}}, "PBEsol": {"mean_conductivity_at_300_K_without_free_carriers_W_per_m_K": {"pure": 308, "1e17 per cm³": 306, "1e18 per cm³": 291, "1e19 per cm³": 233, "1e20 per cm³": 105, "1e21 per cm³": 28.5}, "defects_per_cm3_that_lower_it_by": {"a tenth": 2.3e+18, "half": 4.3e+19}, "with_1e20_defects_per_cm3": {"fall_at_300_K_percent": 66, "added_thermal_resistivity_at_300_K_m_K_per_kW": 6.3, "conductivity_at_300_K_with_part_of_the_scattering_W_per_m_K": {"the change of mass alone": 132, "the change of the bonds alone": 139}, "other_conductivities_W_per_m_K": {"across c, at 300 K": {"pure": 314, "with_defects": 105}, "along c, at 300 K": {"pure": 297, "with_defects": 106}, "at 200 K": {"pure": 644, "with_defects": 132}, "at 400 K": {"pure": 201, "with_defects": 87.6}, "at 600 K": {"pure": 118, "with_defects": 65.7}, "with boundaries that limit free paths to 20 nm, at 300 K": {"pure": 35.5, "with_defects": 26.1}, "with boundaries that limit free paths to 100 nm, at 300 K": {"pure": 97.6, "with_defects": 51.8}, "with boundaries that limit free paths to 1000 nm, at 300 K": {"pure": 211, "with_defects": 77.3}}, "below_which_half_of_the_heat_is_carried_by_relaxation_times_at_300_K": {"frequency_THz": {"pure": 5.2}, "free_path_nm": {"pure": 260}}, "mean_scattering_rates_of_phonons_at_300_K_per_ns": {"2 THz": {"by_the_defects": 21, "by_their_mass_alone": 1.7, "by_their_bonds_alone": 0.64, "in_the_pure_crystal": 3.7}, "3 THz": {"by_the_defects": 220, "by_their_mass_alone": 15, "in_the_pure_crystal": 7.8}, "4 THz": {"by_the_defects": 40, "by_their_mass_alone": 130, "by_their_bonds_alone": 100, "in_the_pure_crystal": 15}, "6 THz": {"by_the_defects": 87, "by_their_mass_alone": 120, "by_their_bonds_alone": 100, "in_the_pure_crystal": 36}, "8 THz": {"by_the_defects": 140, "by_their_mass_alone": 65, "by_their_bonds_alone": 140, "in_the_pure_crystal": 70}, "12 THz": {"by_the_defects": 150, "by_their_mass_alone": 63, "by_their_bonds_alone": 130, "in_the_pure_crystal": 180}}}, "lowest_resonance": {"frequency_THz": 2.4}, "the_guest's_neighbours": [{"to": "1 N"}, {"to": "3 N", "stretching_constant_eV_per_Å2": 5.3}], "Al's_neighbours_in_the_pure_crystal": [{"to": "3 N", "distance_Å": 1.89, "stretching_constant_eV_per_Å2": 8.8}, {"to": "1 N", "distance_Å": 1.9, "stretching_constant_eV_per_Å2": 7.9}], "principal_stiffnesses_against_moving_that_atom_alone_eV_per_Å2": {"Ag": [6.4, 6.4, 8.2], "Al in the pure crystal": [19.6, 21.8, 21.8]}}}, "structure": {"host": {"cell_in_Å": {"r²SCAN": {"a": 3.105, "c": 4.976}, "HSE06": {"a": 3.104, "c": 4.975}, "PBEsol": {"a": 3.113, "c": 4.982}}, "sites_in_r²SCAN": [["Al", "2b", 0.3333, 0.6667, 0.0017], ["N", "2b", 0.3333, 0.6667, 0.3833]], "starting_structure": "a measured one from the Crystallography Open Database"}, "the_guest's_place_in_r²SCAN_as_fractions_of_the_cell": [0.336, 0.668, 0.031], "nearby_atoms_in_r²SCAN_in_Å_from_the_guest_with_x_along_a_and_y_in_the_plane_of_a_and_b": [["Ag", 0.0, 0.0, 0.0], ["N", 1.79, -1.04, -0.84], ["N", -0.01, 2.07, -0.84], ["N", -0.01, 0.0, 2.24], ["N", -1.79, -1.04, -0.84], ["Al", 1.56, -0.91, 2.39], ["Al", 0.0, 1.81, 2.39], ["Al", -1.57, -0.91, 2.39], ["Al", 3.1, -0.02, -0.15], ["Al", 1.54, 2.69, -0.15], ["Al", -1.55, 2.69, -0.15], ["Al", 1.56, -2.69, -0.15], ["Al", -3.11, -0.02, -0.15], ["Al", -1.57, -2.69, -0.15], ["Al", 1.56, -0.91, -2.63], ["Al", -0.01, 1.8, -2.63], ["Al", -1.57, -0.91, -2.63], ["N", -0.01, 0.0, -3.25]]}, "notes": {"on all the methods": ["These values are for this defect alone, spread at random, with no clusters or precipitates. The higher concentrations may be far more than the crystal can dissolve.", "A charged defect comes with free carriers or with other defects that balance its charge, and their own scattering is left out, as is any heat that carriers conduct. For a shallow dopant, the free carriers can scatter more than the dopant does.", "The charge's pull on the ions is included only within the supercell. In 16 tests in r²SCAN, carrying it on to 11 Å by Coulomb's law typically raised the added resistivity by about 10% (from −4 to +21%), so it's probably a little low here, unless other charges screen that pull. The rates at the lowest frequencies typically rose by half, and at most nearly threefold, while some others fell. In 56 more tests it moved the lowest resonance by over 10% in about a tenth, and at most by a factor of two.", "Spin–orbit coupling is left out.", "In r²SCAN, the added resistivity at 1e20 per cm³ changes by 1.9% without the finest mesh of wavevectors, by relaxation times, and by 2.2% if the second neighbours' own force constants come from the strain alone.", "In the small supercell, one k-point leaves a force of up to 0.11 eV/Å in r²SCAN on the structure that was relaxed with several. So the defect feels its periodic images strongly there, and the other methods' differences from r²SCAN are less sure.", "The pure crystal's own force constants and scattering rates were calculated once beforehand, in 203 core-hours, which the runs below leave out.", "VASP prints its BRMIX warning once in a charged cell's first, rough run, since that starts from neutral atoms' density. That one is harmless."]}, "run_times": ["r²SCAN relaxation in VASP, 2 runs (72 to 192 atoms): 558 to 653 s each on 32 vCPUs (AMD EPYC, Intel Xeon).", "r²SCAN relaxation in VASP (72 atoms): 55 s on 16 vCPUs (Intel Xeon).", "r²SCAN force constants in VASP (72 atoms): 1,537 s on 16 vCPUs (AMD EPYC).", "the change in the force constants, and the supercell's stability, 4 runs: 1 to 3 s each on 4 vCPUs (AMD EPYC).", "r²SCAN force constants in VASP, 2 runs (192 atoms): 1,994 to 2,622 s each on 32 vCPUs (AMD EPYC).", "the T-matrix, and the Boltzmann equation in phono3py, 3 runs: 184 to 289 s each on 16 vCPUs (AMD EPYC, Intel Xeon).", "the scattering's phase shifts, for any resonances, 3 runs: 62 to 76 s each on 16 vCPUs (Intel Xeon).", "HSE06 relaxation in VASP (72 atoms): 320 s on 16 vCPUs (Intel Xeon).", "HSE06 force constants in VASP (72 atoms): 2,174 s on 16 vCPUs (AMD EPYC).", "PBEsol relaxation in VASP (72 atoms): 58 s on 16 vCPUs (Intel Xeon).", "PBEsol force constants in VASP (72 atoms): 456 s on 16 vCPUs (AMD EPYC)."]}